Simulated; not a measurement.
{"formula": "Ag2Zn", "space_group": "P-3m1", "property": "plasma frequency and Fermi velocity", "method": {"name": "r²SCAN", "program": "The DFT code and BoltzTraP2 26.3.1", "known_error": "In our tests on 28 metals, its plasma frequencies missed the measured ones by 13% in the median and were mostly too high, most of all in the magnets Fe and FeSn, at 1.7 and 2.6 times the measured."}, "notes": ["BoltzTraP2 interpolated the bands from 449 irreducible k-points. The sums over the Fermi surface are at 300 K, without spin–orbit coupling. The plasma frequency is Drude's, unscreened. All electrons are taken to have one mean free path λ, which isn't calculated. Correlations that make electrons heavier are left out."], "values": {"plasma_frequency_eV": 9.19, "rms_fermi_velocity_1e5_m_per_s": 13.9, "resistivity_times_mean_free_path_1e-16_ohm_m2": 8.27, "lowest_plasma_frequency_eV": 8.74, "highest_plasma_frequency_eV": 9.41, "resistivity_times_mean_free_path_along_best_axis_1e-16_ohm_m2": 8.07, "resistivity_times_mean_free_path_along_worst_axis_1e-16_ohm_m2": 8.71}, "structure": {"cell": {"a": 4.45, "c": 2.844}, "sites": [["Ag", "2d", "1/3", "2/3", 0.2786], ["Zn", "1a", 0, 0, 0]], "relaxed_in": "r²SCAN", "starting_structure": "a calculated one from the Alexandria database"}, "ground_state": {"method": "r²SCAN", "program": "dft", "energy_above_hull_meV_per_atom": 31, "magnetic_order": "none"}, "notes_on_the_results": {"notes": ["The plasma frequency is 9.41 eV in the ab plane and 8.74 along c, with a root mean square of 9.19. On their own k-mesh, these sums have 0.27 states per eV and atom at the Fermi level.", "The resistivity times λ is 8.07 × 10⁻¹⁶ Ω m² in the ab plane and 8.71 along c, with a harmonic mean of 8.27.", "The remaining notes are on the crystal's structure and ground state.", "The crystal lies 31 meV per atom above another structure of this formula, one from Alexandria in space group P-62m."]}, "run_times": {"this_property": ["r²SCAN single point with band energies, 3 runs (3 atoms, 1,050 k-points): from 10 s (bands at 186 k-points) to 17 s (bands at 320 k-points) on 4 vCPUs (Intel Xeon), summing to 39 s.", "BoltzTraP2, band interpolation and Boltzmann transport, 2 runs (3 atoms, 3 bands): 8 s (186 irreducible k-points) and 8 s (449 irreducible k-points) on 4 vCPUs (AMD EPYC).", "Together these used 3.7 vCPU-minutes."]}}